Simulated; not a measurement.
{"formula": "C19H16ClNO2", "space_group": "P-1", "property": "relaxed structure and formation energy", "method": {"name": "r²SCAN+rVV10", "program": "dft", "known_error": "On molecular and organic crystals with hydrogen in our tests, none with a Hubbard U, it put 14 formation energies 0.1 eV per atom below their measured enthalpies, and made volumes 5% too small, on average. Its competing phases and elements may have used any of our builds. Put on one zero, their energies agreed within 0.13 meV per atom in nine of ten, but about one magnetic run in fifty ended in another state."}, "notes": ["The hull is built from a list of measured and predicted phases of these elements, in the same method. Most of those were relaxed by a learned potential and then loosely by DFT, which in a few left the potential's cell as it was.", "The formation energy leaves out zero-point energy, which matters with so much hydrogen.", "The cohesive energy is relative to free atoms, and not to free molecules.", "An organic compound can lie far above the hull and still keep, since its bonds change only over high barriers.", "The groups are judged by their atoms' distances, and leave out bonds to metals.", "A label such as C1 counts that element's sites, in the structure's order.", "The formation energy is relative to graphite, H₂ molecules, O₂ molecules, N₂ molecules and Cl₂ molecules.", "Our list of phases has no other structure of this formula, so none was compared.", "In a crystal of molecules, the gap in r²SCAN+rVV10 was typically 35 to 45% narrower than by G₀W₀ in our tests."], "values": {"formation_energy_eV_per_atom": -0.126, "energy_above_hull_meV_per_atom": 213, "cohesive_energy_eV_per_atom": 5.14, "band_gap_eV": 3.05, "gap_is_direct": false, "least_direct_gap_eV": 3.09, "density_g_per_cm3": 1.43, "volume_Å3_per_atom": 9.72, "magnetic_order": "none", "covalent_groups_of_non_metals_per_formula_unit": {"C19H16ClNO2": 1}, "dimensions_of_bonding": 0, "is_polar": false, "nearest_neighbours_Å": {"C–H": 1.08, "C–O": 1.22, "C–N": 1.31, "C–C": 1.37, "C–Cl": 1.74}, "neighbours": {"C1": "2 H at 1.09 Å (109° apart), 1 O at 1.45 Å and 1 C at 1.51 Å (O–C–C 108°)", "C2 and C3": "3 H at 1.09 Å and 1 C at 1.50 to 1.51 Å", "C4": "2 O at 1.22 and 1.33 Å (125° apart) and 1 C at 1.49 Å", "C5 and C9": "1 N at 1.31 to 1.36 Å and 2 C at 1.41 to 1.50 Å", "C6, C8, C11, C14, C15, C17, C18 and C19": "1 H at 1.08 Å and 2 C at 1.37 to 1.41 Å (C–C–C 119 to 121°)", "C7, C10, C12 and C13": "3 C at 1.38 to 1.49 Å", "C16": "2 C at 1.37 and 1.41 Å (122° apart) and 1 Cl at 1.74 Å", "H1, H2, H3, H4, H5, H6, H7, H8, H9, H10, H11, H12, H13, H14, H15 and H16": "1 C at 1.08 to 1.09 Å", "O1": "2 C at 1.33 and 1.45 Å (117° apart)", "O2": "1 C at 1.22 Å", "N": "2 C at 1.31 and 1.36 Å (119° apart)", "Cl": "1 C at 1.74 Å"}, "lowest_mixture_of_other_formulas": [{"formula": "C", "share_of_atoms": 0.436}, {"formula": "CH4", "space_group": "I-43m", "share_of_atoms": 0.256, "formation_energy_eV_per_atom": -0.258, "structure_is_from": "the Materials Project"}, {"formula": "H2O", "space_group": "R-3", "share_of_atoms": 0.154, "formation_energy_eV_per_atom": -1.067, "structure_is_from": "the Materials Project"}, {"formula": "NH4Cl", "space_group": "P-43m", "share_of_atoms": 0.154, "formation_energy_eV_per_atom": -0.706, "structure_is_from": "the Materials Project"}], "energy_above_that_mixture_meV_per_atom": 213}, "structure": {"cell": {"a": 7.953, "b": 10.059, "c": 10.48, "alpha": 109.2, "beta": 103.17, "gamma": 95.22}, "sites": [["C", "2i", 0.0174, 0.2839, 0.4019], ["C", "2i", 0.0494, 0.8751, 0.6545], ["C", "2i", 0.1336, 0.7096, 0.2877], ["C", "2i", 0.1781, 0.4383, 0.3241], ["C", "2i", 0.1868, 0.5941, 0.1803], ["C", "2i", 0.2055, 0.0886, 0.0208], ["C", "2i", 0.2101, 0.4615, 0.1977], ["C", "2i", 0.2364, 0.9634, 0.043], ["C", "2i", 0.2547, 0.5174, 0.9686], ["C", "2i", 0.2585, 0.355, 0.0978], ["C", "2i", 0.281, 0.5494, 0.8524], ["C", "2i", 0.28, 0.3814, 0.9763], ["C", "2i", 0.2948, 0.2216, 0.1197], ["C", "2i", 0.3253, 0.4504, 0.7455], ["C", "2i", 0.3271, 0.281, 0.866], ["C", "2i", 0.3449, 0.3155, 0.753], ["C", "2i", 0.3591, 0.9694, 0.1637], ["C", "2i", 0.417, 0.227, 0.2417], ["C", "2i", 0.4495, 0.1013, 0.2627], ["H", "2i", 0.049, 0.067, 0.3062], ["H", "2i", 0.0161, 0.6685, 0.3102], ["H", "2i", 0.0794, 0.6541, 0.5617], ["H", "2i", 0.0756, 0.9078, 0.5703], ["H", "2i", 0.1074, 0.7955, 0.2484], ["H", "2i", 0.1067, 0.0842, 0.9286], ["H", "2i", 0.1376, 0.314, 0.487], ["H", "2i", 0.1712, 0.9047, 0.7388], ["H", "2i", 0.1623, 0.8607, 0.968], ["H", "2i", 0.2374, 0.7519, 0.3865], ["H", "2i", 0.2651, 0.6544, 0.85], ["H", "2i", 0.3432, 0.4741, 0.6553], ["H", "2i", 0.349, 0.1779, 0.8704], ["H", "2i", 0.3803, 0.8708, 0.1801], ["H", "2i", 0.4864, 0.3292, 0.3207], ["H", "2i", 0.4549, 0.8933, 0.6428], ["O", "2i", 0.056, 0.3226, 0.2883], ["O", "2i", 0.2519, 0.5167, 0.4442], ["N", "2i", 0.2083, 0.6198, 0.0694], ["Cl", "2i", 0.3907, 0.1891, 0.6117]], "relaxed_in": "r²SCAN+rVV10", "before_relaxation": {"source": "a measured one from the Crystallography Open Database", "space_group": "P-1", "cell": {"a": 8.362, "b": 10.197, "c": 10.705, "alpha": 110.44, "beta": 101.59, "gamma": 94.86}, "sites": [["C", "2i", 0.0375, 0.2933, 0.402], ["C", "2i", 0.0409, 0.8617, 0.6562], ["C", "2i", 0.13, 0.7118, 0.2856], ["C", "2i", 0.1824, 0.444, 0.3234], ["C", "2i", 0.185, 0.5953, 0.1801], ["C", "2i", 0.2073, 0.0966, 0.0271], ["C", "2i", 0.2117, 0.4657, 0.1976], ["C", "2i", 0.2359, 0.9721, 0.0462], ["C", "2i", 0.2541, 0.5164, 0.9713], ["C", "2i", 0.2625, 0.3603, 0.0998], ["C", "2i", 0.2755, 0.5439, 0.854], ["C", "2i", 0.2845, 0.3845, 0.9799], ["C", "2i", 0.2965, 0.2267, 0.1192], ["C", "2i", 0.3222, 0.4457, 0.7501], ["C", "2i", 0.3356, 0.2849, 0.8718], ["C", "2i", 0.3504, 0.3155, 0.7599], ["C", "2i", 0.3542, 0.977, 0.1579], ["C", "2i", 0.4157, 0.2311, 0.2329], ["C", "2i", 0.4443, 0.106, 0.2512], ["H", "2i", 0.0304, 0.0819, 0.2962], ["H", "2i", 0.0315, 0.6741, 0.3032], ["H", "2i", 0.0348, 0.6487, 0.5514], ["H", "2i", 0.0569, 0.8904, 0.5826], ["H", "2i", 0.1074, 0.7855, 0.2516], ["H", "2i", 0.1269, 0.0925, 0.9513], ["H", "2i", 0.1421, 0.3082, 0.4679], ["H", "2i", 0.1459, 0.8749, 0.7191], ["H", "2i", 0.1749, 0.8853, 0.9835], ["H", "2i", 0.2161, 0.75, 0.3693], ["H", "2i", 0.2572, 0.6304, 0.848], ["H", "2i", 0.3353, 0.4648, 0.6736], ["H", "2i", 0.3588, 0.1991, 0.877], ["H", "2i", 0.3737, 0.8936, 0.1707], ["H", "2i", 0.4761, 0.3177, 0.2964], ["H", "2i", 0.4755, 0.8908, 0.6733], ["O", "2i", 0.0645, 0.3328, 0.2893], ["O", "2i", 0.2551, 0.5176, 0.4399], ["N", "2i", 0.2051, 0.619, 0.0705], ["Cl", "2i", 0.4044, 0.1901, 0.6234]]}}, "measured": ["Measured at 290 K: a = 8.362 Å, b = 10.197 Å, c = 10.705 Å, α = 110.44°, β = 101.59° and γ = 94.86° (Subashini et al., Acta Crystallographica E, 2009; COD 2224149). The relaxed volume is 8.2% smaller. In the measured cell, the relaxed fractional coordinates put every atom but H within 0.19 Å of its measured place, and every H within 0.37 Å. A measured place of H is often rough, above all where it was found with X-rays, which hardly see H and put it too near the atom that it is bonded to."], "notes_on_the_results": {"notes": ["DFT reaches this structure both by itself and after a learned potential has taken the relaxation's first steps. No distortion of lower symmetry was looked for, except any that an order of spins or orbitals brings, so the crystal may be unstable against one.", "Its volume ends 8% smaller than in the measured structure from which it began. The calculation leaves out thermal and zero-point expansion.", "The strongest bonds, judged by their lengths, form separate C₁₉H₁₆O₂NCl groups, and the shortest contact between those is H–H at 2.17 Å. Between atoms other than H it is C–O at 3.33 Å.", "No moments survive from a start with parallel spins.", "The band gap is indirect, from the zone-boundary point k = (0.5, 0.5, −0.5) to a point near k = (0.27, −0.25, 0). The least direct gap lies at a point near k = (0.38, −0.39, 0). Here k is in the reciprocal axes of the conventional cell."]}, "run_times": {"relaxation_and_ground_state": ["The learned potential PET-MAD, first guess at the structure, which DFT may not use (78 atoms): 40 s on 4 vCPUs (Intel Xeon).", "r²SCAN+rVV10 single point, 2 runs (78 atoms, spin-polarised): 12 s (12 k-points) and 17 s (18 k-points) on 16 vCPUs (AMD EPYC).", "r²SCAN+rVV10 relaxation, 5 runs (78 atoms): from 12 s (12 k-points, 2 steps) to 94 s (18 k-points, 16 steps) on 16 vCPUs, summing to 3.1 min.", "r²SCAN+rVV10 single point with band energies, 3 runs (78 atoms, 12 k-points): from 16 s (bands at 15 k-points) to 31 s (bands at 66 k-points) on 16 vCPUs, summing to 71 s.", "Together these used 79 vCPU-minutes."]}}